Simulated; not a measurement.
{"formula": "Mn3O2F6", "space_group": "Pc", "property": "orbital make-up of the electronic states", "method": {"name": "r²SCAN+U (U = 1.7 eV on Mn), with Löwdin's projections of the states", "program": "our DFT code", "known_error": "In our tests on eleven compounds of Cr to Ni, VASP's U, which acts on other orbitals than our DFT code's, gave the d states 1 to 9 points more of the valence edge, in one made the lowest empty state another band's, and moved the d states' centre up by up to 0.4 eV and the anion's p down by up to 0.6 in the five where those were compared, while another choice of orbitals often changes a share by 10 to 60% of itself."}, "notes": ["Our DFT code projects the states on free atoms' orbitals, made orthogonal by Löwdin's method, and our own script averages over energy, so counts and shares are approximate.", "A shell's centre is the mean energy of the middle 80% of its filled states, over all its element's atoms, and its marks are the means around their 10% and 90% points. Its count includes its share of the bonds, so a formally empty shell has one too.", "What a shell has below the lowest energy that is counted, as in the 2s bands of N, O and F, is left out, so its count can be short.", "Energies are from the Fermi level, and states are counted down to −12 eV. A shell may have gaps between its marks, so its centre is a mean and needn't be a level. Weight in a distant band can pull a mark far out, and the centre too.", "The U lowers the filled states of the shell that it acts on and raises the empty ones, so these figures depend on its size.", "Densities of states are of both spins, and are converged to about 5%, except beside narrow peaks and in dips. Those at the Fermi level are averaged over about 0.1 eV, so beside a steep edge they take in its tail.", "The rest of the states lies in shells that aren't named, such as most elements' outer s, or in no orbital, as between the atoms. Most metals' empty p shells aren't projected on, so their neighbours' counts and shares take in part of that weight.", "The remaining notes are on the crystal's structure and ground state.", "r²SCAN+U can choose the wrong magnetic order, or give one to a crystal that really has none.", "With a U, an order of the d orbitals can distort a crystal far more than it really does."], "caution": "The crystal's structure or ground state is in some doubt; see the notes after the results.", "structure": {"cell": {"a": 5.407, "b": 4.7, "c": 9.869, "beta": 95.06}, "sites": [["Mn", "2a", 0, 0.2232, 0], ["Mn", "2a", 0.227, 0.2334, 0.7448], ["Mn", "2a", 0.4786, 0.2733, 0.4905], ["O", "2a", 0.2098, 0.0679, 0.5664], ["O", "2a", 0.2505, 0.4081, 0.9173], ["F", "2a", 0.0424, 0.4159, 0.1604], ["F", "2a", 0.4394, 0.0976, 0.3254], ["F", "2a", 0.5147, 0.4213, 0.6652], ["F", "2a", 0.73, 0.0267, 0.0593], ["F", "2a", 0.7641, 0.4907, 0.437], ["F", "2a", 0.9481, 0.0529, 0.829]], "relaxed_in": "r²SCAN+U (U = 1.7 eV on Mn)", "starting_structure": "a calculated one from the Materials Project"}, "values": {"filled_shells": {"Mn 3d": {"electrons_per_atom": 4.7, "centre_eV": -4.69, "lower_mark_eV": -7.1, "upper_mark_eV": -1.8}, "O 2p": {"electrons_per_atom": 5.0, "centre_eV": -3.7, "lower_mark_eV": -6.5, "upper_mark_eV": -1.4}, "F 2p": {"electrons_per_atom": 5.6, "centre_eV": -4.84, "lower_mark_eV": -6.9, "upper_mark_eV": -3.0}}, "states_at_the_fermi_level_per_eV_per_atom": 0.017, "mean_states_per_eV_per_atom_in_ranges_from_the_fermi_level": {"−1.5 to 0 eV": 0.18, "−0.3 to 0 eV": 0.026, "0 to 0.3 eV": 0.077, "0 to 1.5 eV": 0.16}, "shares_at_the_fermi_level_percent": {"Mn 3d": 61, "F 2p": 18, "O 2p": 15, "the rest": 7}, "states_at_the_fermi_level_per_eV_per_atom_of_its_element": {"Mn 3d": 0.037, "O 2p": 0.014, "F 2p": 0.005}}, "ground_state": {"method": "r²SCAN+U", "program": "our DFT code", "energy_above_hull_meV_per_atom": 63, "magnetic_order": "ferromagnetic", "kind_of_order_is_decided_in_this_method": false}, "notes_on_the_results": {"notes": ["Within 1.5 eV of the Fermi level the density of states, per eV and atom and averaged over about 0.1 eV, is highest (0.59) at −1.10 eV. It stays above half of that from −1.33 to −0.98 eV. Within 1.5 eV of the Fermi level it is lowest (0.013) at −0.05 eV.", "The remaining notes are on the crystal's structure and ground state.", "The crystal's relaxation began in space group P2_1/c with 22 atoms in the primitive cell, and didn't keep that symmetry.", "The gap depends on the magnetic order: on the k-points of the final runs in r²SCAN+U, an order with opposed spins at +5.8 meV per Mn has a gap of about 0.7 eV, where the given order has none.", "The electrons with a U may settle in several states, and this is the lowest that a search found in this cell.", "The crystal comes out as a metal with its U, which suits insulators: a U favours moments, and an order of charges or orbitals that would open a gap can be missed."]}, "run_times": {"this_property": ["Our DFT code, r²SCAN+U single point with density of states (22 atoms, 224 k-points, 1,176-point k-mesh for the density of states, spin-polarised): 3.6 min on 16 vCPUs (AMD EPYC)."]}}